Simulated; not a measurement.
{"material": "amorphous Hf₀.₉Ga₀.₁O₁.₄₂N₀.₃₅ on 4H-SiC", "family": "amorphous insulators on GaN and silicon carbide", "design": {"channel": "4H-SiC", "host": "Hf", "guest": "Ga", "share": 0.1, "nitrogen": 0.2}, "what": "one cell of amorphous Hf₀.₉Ga₀.₁O₁.₄₂N₀.₃₅", "formula": "Ga4Hf35N14O55", "method": "Quenched from the melt with the learned potential PET-MAD, which also gave the vibrations, and relaxed with its cell in r²SCAN (our DFT code). The gap with vibrations is from one snapshot, so its difference from the gap at rest is noisy. A gap is at Γ. It passes over one filled level for every 20 anions, and up to as many empty ones that are spread over fewer than ten atoms. The optical permittivity is from r²SCAN in VASP.", "check_against_measurements": {"summary": "Barriers for holes were compared with 18 photoemission values from three groups, mostly of simple oxides on GaN. A change of insulator within one group's values was 0.63 eV off, against 1.03 eV for predicting no change, but among the metal oxides alone it was hardly better than predicting no change. Barriers for electrons failed the same check (1.6 eV off, no better than no change), and oxynitrides, the interface's own dipole and the other properties are unchecked.", "properties": {"barrier for holes": {"bar": "missed, with an error in a change of 0.63 eV, where 0.5 was allowed and predicting no change gives 1.03", "least_change_taken_as_resolved": "0.65 eV"}}, "failed": {"barrier for electrons": "an error in a change of 1.63 eV, against a bar of 0.50 and 1.60 for predicting no change"}}, "known_limit": "Against 12 measured cases on GaN and SiC, ten of this method's conduction edges were within about 0.8 eV, as often high as low. MgO's was about 3 eV too low, and that of an oxide of Al and Ti 1.5 eV too high. So a change in the barrier for electrons between insulators was no better than predicting none.", "caveats": ["By our own rule, a cell is partly crystallised if its cations' strongest Bragg peak is over half a perfect crystal's. Glassy ones have 0.15 to 0.4 of it, and some lie between.", "The hybrid's gaps of these glasses can miss those of real films by about 2 eV either way. Silica's is 9.9 eV against a measured 8.9 (Afanas'ev and Stesmans, 2000), and MgO's barriers on GaN are 2.3 eV for holes and 0.1 for electrons, against a measured 1.2 and 2.8 (Supardan and colleagues, 2019)."], "quench_ps": 14.4, "partly_crystallised": false, "density_g_cm3": 9.21, "optical_permittivity_zz": 4.792, "gap_ev": {"r2scan": 3.68, "hse06": 4.621, "dielectric_dependent_pbe0": 5.015, "dielectric_dependent_pbe0_with_vibrations": 4.862}, "cations": {"Ga": {"anions_around": 4.0, "median_bond_angstrom": 1.881}, "Hf": {"anions_around": 6.314, "median_bond_angstrom": 2.121}}, "largest_force_left_ev_angstrom": 0.043, "structure_from_learned_potential": {"lattice_angstrom": [[11.118, 0.0, 0.0], [0.0, 11.118, 0.0], [0.0, 0.0, 11.118]], "sites_fractional": [["O", 0.2325, 0.7118, 0.0134], ["Hf", 0.901, 0.5299, 0.6446], ["O", 0.7434, 0.2118, 0.8843], ["O", 0.7731, 0.2743, 0.1043], ["Hf", 0.6514, 0.1328, 0.0464], ["Hf", 0.2049, 0.6224, 0.3613], ["O", 0.6248, 0.1663, 0.4737], ["O", 0.0229, 0.8966, 0.6452], ["Hf", 0.3738, 0.9666, 0.1909], ["O", 0.8317, 0.3336, 0.3584], ["O", 0.7052, 0.0691, 0.2174], ["Hf", 0.5677, 0.8245, 0.9268], ["Hf", 0.2967, 0.8796, 0.9293], ["O", 0.3915, 0.4922, 0.0613], ["O", 0.4903, 0.0945, 0.129], ["O", 0.0597, 0.1025, 0.5355], ["Hf", 0.657, 0.7456, 0.2231], ["Hf", 0.7713, 0.265, 0.5156], ["N", 0.6416, 0.9931, 0.9221], ["N", 0.1864, 0.0139, 0.2456], ["O", 0.4083, 0.3148, 0.2081], ["O", 0.5263, 0.1321, 0.7175], ["O", 0.6237, 0.4281, 0.2826], ["O", 0.3941, 0.0215, 0.3668], ["O", 0.6888, 0.4855, 0.9853], ["Hf", 0.4001, 0.2964, 0.6832], ["Hf", 0.3778, 0.4828, 0.8774], ["O", 0.3013, 0.0477, 0.0278], ["N", 0.325, 0.6857, 0.5157], ["O", 0.4373, 0.868, 0.804], ["N", 0.2875, 0.7854, 0.2617], ["O", 0.1161, 0.9286, 0.9993], ["O", 0.1684, 0.7865, 0.8025], ["Hf", 0.2258, 0.0795, 0.4323], ["Hf", 0.6332, 0.5533, 0.8049], ["Hf", 0.0127, 0.2222, 0.6686], ["O", 0.9215, 0.6546, 0.8139], ["N", 0.4329, 0.8367, 0.0568], ["O", 0.9407, 0.0865, 0.1104], ["O", 0.0705, 0.1378, 0.8326], ["Hf", 0.8915, 0.9955, 0.554], ["O", 0.7442, 0.9324, 0.6561], ["Hf", 0.158, 0.3046, 0.8779], ["O", 0.4358, 0.3973, 0.5127], ["O", 0.2553, 0.999, 0.788], ["N", 0.2736, 0.9185, 0.5434], ["O", 0.9554, 0.4546, 0.0673], ["O", 0.7112, 0.7859, 0.051], ["Hf", 0.8254, 0.3649, 0.9382], ["Ga", 0.9299, 0.6069, 0.1383], ["O", 0.8979, 0.9358, 0.8641], ["Hf", 0.6928, 0.0783, 0.7682], ["Hf", 0.394, 0.9999, 0.6696], ["Hf", 0.0899, 0.6415, 0.8865], ["N", 0.3454, 0.2915, 0.8695], ["O", 0.7916, 0.465, 0.7769], ["Hf", 0.6527, 0.0182, 0.3815], ["Hf", 0.6743, 0.7717, 0.5813], ["O", 0.215, 0.2506, 0.3887], ["Hf", 0.0362, 0.3835, 0.3992], ["N", 0.1809, 0.2604, 0.056], ["O", 0.5712, 0.6279, 0.6399], ["Hf", 0.1161, 0.0912, 0.0995], ["Hf", 0.3759, 0.2246, 0.0507], ["O", 0.4937, 0.6312, 0.8961], ["N", 0.8407, 0.1467, 0.6518], ["O", 0.1838, 0.4871, 0.9072], ["Hf", 0.8432, 0.7811, 0.9193], ["Hf", 0.3348, 0.3833, 0.3585], ["O", 0.9336, 0.539, 0.4203], ["O", 0.8364, 0.6852, 0.5642], ["Ga", 0.4264, 0.5627, 0.5802], ["O", 0.1852, 0.3057, 0.6874], ["O", 0.085, 0.7346, 0.4657], ["O", 0.5486, 0.8792, 0.2943], ["Hf", 0.7379, 0.5147, 0.3819], ["Hf", 0.1785, 0.7754, 0.6087], ["Hf", 0.561, 0.4369, 0.1202], ["Ga", 0.0874, 0.3731, 0.1351], ["Hf", 0.92, 0.7314, 0.3844], ["Hf", 0.3984, 0.8337, 0.4304], ["O", 0.1569, 0.4575, 0.254], ["O", 0.0213, 0.2653, 0.2499], ["N", 0.9859, 0.7229, 0.0292], ["O", 0.9709, 0.869, 0.2792], ["Hf", 0.8593, 0.183, 0.2354], ["O", 0.0802, 0.5862, 0.6847], ["N", 0.3312, 0.4965, 0.7025], ["Hf", 0.1018, 0.8234, 0.1704], ["N", 0.8105, 0.6447, 0.2513], ["N", 0.9626, 0.3626, 0.572], ["O", 0.5303, 0.4107, 0.7768], ["O", 0.9794, 0.3451, 0.8373], ["Ga", 0.1849, 0.4682, 0.6304], ["O", 0.6937, 0.739, 0.8062], ["O", 0.3622, 0.5568, 0.2926], ["O", 0.5475, 0.2834, 0.0174], ["O", 0.5308, 0.8949, 0.5464], ["Hf", 0.0652, 0.9617, 0.8132], ["O", 0.8364, 0.0991, 0.4077], ["O", 0.6371, 0.6752, 0.4108], ["Hf", 0.3713, 0.6682, 0.1312], ["O", 0.0581, 0.6609, 0.2492], ["O", 0.5509, 0.6275, 0.1568], ["O", 0.3365, 0.1507, 0.5838], ["O", 0.7755, 0.8753, 0.4359], ["O", 0.7324, 0.4413, 0.548], ["N", 0.186, 0.4725, 0.4669]]}, "structure_after_r2scan": {"lattice_angstrom": [[11.326, 0.04, 0.163], [0.04, 11.045, -0.328], [0.163, -0.328, 10.969]], "sites_fractional": [["O", 0.2621, 0.6852, 0.9747], ["Hf", 0.8957, 0.5254, 0.6351], ["O", 0.7286, 0.2195, 0.8689], ["O", 0.8122, 0.2374, 0.08], ["Hf", 0.6555, 0.141, 0.04], ["Hf", 0.2011, 0.6173, 0.3469], ["O", 0.6206, 0.1754, 0.499], ["O", 0.0201, 0.9027, 0.6452], ["Hf", 0.3852, 0.9849, 0.1895], ["O", 0.8333, 0.3214, 0.3432], ["O", 0.6933, 0.0828, 0.2204], ["Hf", 0.5697, 0.8335, 0.9356], ["Hf", 0.2932, 0.872, 0.9284], ["O", 0.3936, 0.4817, 0.0515], ["O", 0.4952, 0.1006, 0.1114], ["O", 0.0633, 0.0997, 0.5246], ["Hf", 0.6675, 0.7526, 0.2448], ["Hf", 0.7807, 0.2607, 0.5145], ["N", 0.6569, 0.9929, 0.9174], ["N", 0.2005, 0.0157, 0.26], ["O", 0.3782, 0.2886, 0.2179], ["O", 0.5296, 0.1202, 0.7258], ["O", 0.6291, 0.4212, 0.2579], ["O", 0.4157, 0.0475, 0.3709], ["O", 0.6966, 0.4939, 0.9808], ["Hf", 0.4414, 0.2759, 0.6857], ["Hf", 0.361, 0.5103, 0.8701], ["O", 0.302, 0.0632, 0.0375], ["N", 0.3413, 0.6785, 0.4928], ["O", 0.4463, 0.8691, 0.8074], ["N", 0.279, 0.7791, 0.2602], ["O", 0.1309, 0.9295, 0.014], ["O", 0.1563, 0.7869, 0.8033], ["Hf", 0.2329, 0.0829, 0.4466], ["Hf", 0.6357, 0.5628, 0.8059], ["Hf", 0.0085, 0.2217, 0.6669], ["O", 0.9136, 0.6522, 0.8269], ["N", 0.4227, 0.8441, 0.0571], ["O", 0.9713, 0.0179, 0.1669], ["O", 0.0803, 0.1353, 0.8167], ["Hf", 0.9052, 0.9876, 0.5343], ["O", 0.752, 0.9263, 0.6337], ["Hf", 0.1657, 0.2995, 0.8653], ["O", 0.4276, 0.4004, 0.5354], ["O", 0.2574, 0.9881, 0.7933], ["N", 0.2748, 0.9121, 0.5418], ["O", 0.9447, 0.4545, 0.0622], ["O", 0.7093, 0.7972, 0.0704], ["Hf", 0.8269, 0.3623, 0.9278], ["Ga", 0.9388, 0.6126, 0.1391], ["O", 0.9058, 0.9391, 0.8822], ["Hf", 0.7007, 0.0702, 0.7572], ["Hf", 0.3938, 0.9889, 0.6727], ["Hf", 0.0846, 0.6386, 0.8798], ["N", 0.349, 0.3035, 0.8501], ["O", 0.7848, 0.4586, 0.766], ["Hf", 0.6185, 0.0286, 0.3811], ["Hf", 0.6638, 0.7726, 0.5595], ["O", 0.2086, 0.2523, 0.3963], ["Hf", 0.0488, 0.3685, 0.3962], ["N", 0.1825, 0.2656, 0.0461], ["O", 0.5702, 0.6415, 0.6468], ["Hf", 0.1323, 0.1003, 0.1189], ["Hf", 0.3791, 0.239, 0.0453], ["O", 0.4996, 0.6345, 0.9157], ["N", 0.8455, 0.1426, 0.648], ["O", 0.171, 0.481, 0.9054], ["Hf", 0.8439, 0.7883, 0.9365], ["Hf", 0.3389, 0.381, 0.3735], ["O", 0.9359, 0.5276, 0.4302], ["O", 0.8292, 0.6909, 0.5636], ["Ga", 0.4279, 0.574, 0.5917], ["O", 0.1729, 0.3174, 0.6771], ["O", 0.0941, 0.7093, 0.4843], ["O", 0.5301, 0.8799, 0.2821], ["Hf", 0.7448, 0.4978, 0.3657], ["Hf", 0.202, 0.7507, 0.6134], ["Hf", 0.5663, 0.4631, 0.103], ["Ga", 0.0731, 0.3718, 0.1213], ["Hf", 0.9298, 0.712, 0.4051], ["Hf", 0.3914, 0.8287, 0.4154], ["O", 0.1114, 0.4694, 0.2504], ["O", 0.0281, 0.2432, 0.2308], ["N", 0.9916, 0.7341, 0.0383], ["O", 0.9763, 0.886, 0.37], ["Hf", 0.8629, 0.1583, 0.2341], ["O", 0.064, 0.5717, 0.6878], ["N", 0.2992, 0.5851, 0.7107], ["Hf", 0.0784, 0.8616, 0.2033], ["N", 0.8187, 0.6413, 0.2592], ["N", 0.953, 0.3522, 0.5628], ["O", 0.5114, 0.4384, 0.7625], ["O", 0.9763, 0.3358, 0.8334], ["Ga", 0.1921, 0.4734, 0.6312], ["O", 0.6964, 0.7382, 0.8268], ["O", 0.3481, 0.5322, 0.2783], ["O", 0.5527, 0.2938, 0.0203], ["O", 0.5221, 0.8963, 0.5426], ["Hf", 0.0647, 0.9578, 0.8112], ["O", 0.8296, 0.0982, 0.4067], ["O", 0.6316, 0.6568, 0.4078], ["Hf", 0.3732, 0.6739, 0.1214], ["O", 0.0532, 0.6864, 0.2565], ["O", 0.5438, 0.6428, 0.1688], ["O", 0.3414, 0.1475, 0.5967], ["O", 0.7264, 0.8715, 0.398], ["O", 0.7293, 0.4415, 0.5354], ["N", 0.1888, 0.4725, 0.4625]]}, "run_times": ["r²SCAN and HSE06 on the channel's crystal in our DFT code (8 atoms): 8 s on 16 vCPUs (Intel Xeon).", "melt, quench and vibrations of the glass with PET-MAD, 6 runs (108 atoms): 1,229 to 2,431 s each on 4 vCPUs (AMD EPYC, Intel Xeon).", "r²SCAN relaxation of the glass in our DFT code, 6 runs (108 atoms): 190 to 1,023 s each on 16 vCPUs (AMD EPYC, Intel Xeon).", "levels of the glass in our DFT code, once with HSE06 and twice with dielectric-dependent PBE0, 6 runs (108 atoms): 527 to 1,532 s each on 16 vCPUs (AMD EPYC, Intel Xeon).", "melt and quench of the insulator on the channel with PET-MAD, 10 runs (287 atoms): 1,191 to 4,056 s each on 16 vCPUs (AMD EPYC).", "r²SCAN relaxation of the stack in our DFT code, 10 runs (383 atoms): 319 to 854 s each on 16 vCPUs (AMD EPYC, Intel Xeon)."]}